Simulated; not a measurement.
{"formula": "K2SeBr4", "space_group": "I4/mmm", "property": "effective masses", "method": {"name": "r²SCAN+rVV10 without spin–orbit coupling or phonons, as the bare bands' conductivity masses, averaged over each edge's carriers at 300 K", "program": "The DFT code and BoltzTraP2 26.3.1", "known_error": "We have no test on bands as narrow as its holes', whose masses depend strongly on the functional, and whose real carriers often hop as small polarons, while in our tests the electrons' masses of 12 semiconductors were 8% off HSE06's."}, "notes": ["A carrier's mass is the harmonic mean over directions.", "The distance to the next band is the least at one k-point, among the states within 0.1 eV of the edge.", "Values are capped at 50 mₑ. A heavier mass is only rough, and the interpolation's noise can make it far too light.", "Coordinates of k are in the reciprocal axes of the conventional cell.", "The remaining notes are on the crystal's structure and ground state.", "The gap of a halide in r²SCAN+rVV10 is typically 25 to 35% too narrow, by our tests."], "values": {"electron_mass_mₑ": 0.62, "electron_masses_by_direction_mₑ": {"in the ab plane": 0.42, "along c": 14}, "electron_density_of_states_mass_mₑ": 2.7, "effective_density_of_conduction_states_at_300_K_per_cm3": 1.1e+20, "conduction_bottom_at": "near k = (0.51, 0, 0.01)", "distance_to_the_next_conduction_band_eV": 0.89, "hole_mass_mₑ": 5.9, "hole_masses_by_direction_mₑ": {"in the ab plane": 4.0, "along c": "over 50"}, "hole_density_of_states_mass_mₑ": 10, "effective_density_of_valence_states_at_300_K_per_cm3": 8.1e+20, "valence_top_at": "zone-boundary point k = (0.5, 0.5, 0.5)", "distance_to_the_next_valence_band_eV": 0.77}, "structure": {"cell": {"a": 7.454, "c": 8.391}, "sites": [["K", "4d", 0, 0.5, 0.25], ["Se", "2a", 0, 0, 0], ["Br", "8h", 0.2476, 0.2476, 0]], "relaxed_in": "r²SCAN+rVV10", "starting_structure": "a calculated one from the Alexandria database"}, "ground_state": {"method": "r²SCAN+rVV10", "program": "dft", "energy_above_hull_meV_per_atom": 33, "magnetic_order": "none"}, "notes_on_the_results": {"notes": ["Holes, whose edge lies at the zone-boundary point k = (0.5, 0.5, 0.5): 3.97 mₑ in the ab plane and 110 along c, with a harmonic mean of 5.85. Their density-of-states mass, with all bands and valleys, is 10.1 mₑ. At the edge's own wavevector, the next band lies 0.78 eV lower. Among the states within 0.1 eV of the edge, that vertical distance falls to about 0.77 eV."]}, "run_times": {"this_property": ["r²SCAN+rVV10 single point with band energies, 2 runs (7 atoms, 45 k-points): 3 s (bands at 1 k-point) and 6 s (bands at 30 k-points) on 4 vCPUs (AMD EPYC).", "r²SCAN+rVV10 single point with band energies, 5 runs (7 atoms, 45 k-points): from 4 s (bands at 232 k-points) to 37 s (bands at 320 k-points) on 16 vCPUs, summing to 74 s.", "BoltzTraP2, band interpolation and Boltzmann transport (7 atoms, 2 bands, 650 irreducible k-points): 12 s on 4 vCPUs (AMD EPYC).", "Together these used 21 vCPU-minutes."]}}